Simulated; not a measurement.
{"property": "hyperfine couplings of a paramagnetic defect, as ESR and ENDOR would see them", "host": "bixbyite In₂O₃", "formula": "In2O3", "defect": "Mg on a site of In next to Mg on a site of In", "symbol": "Mg_In–Mg_In", "charge": -1, "spin_S": "1/2", "lies_on": "site 1 of In's 2 kinds (6 O at a mean 2.18 Å in the crystal) and site 2 of In's 2 kinds (6 O at a mean 2.19 Å in the crystal)", "method": "Every coupling is calculated by DFT, and not measured, in the plane-wave PAW program VASP 6.6.1 (a patched build), with the tensors as in Szász, Hornos, Marsman and Gali (Phys. Rev. B 88, 075202). Each is under its method's name: the screened hybrid HSE06; DD-PBE0, an unscreened hybrid with a share of 1/ε∞ = 0.232 of exact exchange (with ε∞ from r²SCAN in our DFT code); the meta-GGA r²SCAN; or the GGA PBEsol. With less exact exchange a trapped carrier tends to spread further. The cell has 160 sites, on r²SCAN's lattice from our DFT code, with the Γ point alone, a cutoff of 405 eV and the PAW files In_d, Mg_pv and O. The starting structure and the spin came from an earlier search over sites, shapes and spins, in r²SCAN and HSE06 in our DFT code. HSE06 relaxed it at that spin, aiming at forces under 0.05 eV/Å. Each method was then made self-consistent at that one structure and spin, from HSE06's orbitals. The contact term includes VASP's perturbative term for the core's polarisation at O, which VASP finds with a GGA's potential in every method. It leaves out the frozen core's polarisation at In and Mg. The calculation is scalar-relativistic, with no spin–orbit coupling, and so has no g shift and no orbital term. It has no vibrations either. Nuclear spins, moments and abundances are from EasySpin's table, after Stone (IAEA INDC(NDS)-0658 and 0650).", "lab_check": "For nuclei other than transition-metal guests' own, the method passed its check against 73 measured couplings of 45 centres: HSE06's median error in a coupling's size was 7%, with 65 within 30%. DD-PBE0's was 7%, r²SCAN's 10% and PBEsol's 19%. HSE06's median error in 16 measured quadrupole couplings' sizes was 8%, and 58 of 71 centres had the point group of their source's model. Signs weren't checked, and many of the measured values were read from abstracts or from others' tables. Another 8 measured centres have no finished calculation.", "known_error": "In tests in HSE06 on a few centres, the largest coupling of the atom with the most spin changed by up to 7% in a cell twice as large (5 centres, in SiC, AlN, Si₃N₄ and HfO₂), by up to 3% with a higher cutoff and finer grids (9 centres), and by under 1% when relaxed further (10). In the first two of those tests, weaker couplings changed by up to 11% and 6%. All of those were at the Γ point. For five more centres in smaller cells of InGaZnO₄, In₂O₃ and ZnO, three of them at a mean-value point, the higher cutoff and finer grids changed none by over 4%. In narrower gaps the spin reaches further, and the errors are larger: for Se⁺ in Si, in PBEsol, 512 sites on a mesh changed the nearest Si's coupling by about 20%, and a weaker one by over a factor of two. Each PAW file was tested on a few small radicals or free ions, against all-electron X2C in PySCF in the same functional, with the coupling's operator by our own code. Each isotope below has VASP's error in a for the worst test with s-like spin, and for the worst with pure p or d spin, whose a comes from polarisation alone, where there was such a test. Those errors are percentages of the all-electron HSE06 value, and a positive one lies on the side away from zero. With p or d spin, much of r²SCAN's and PBEsol's difference from HSE06 in a is this error in the core's treatment, so b and the atoms' spins compare the functionals more fairly. The field gradients weren't tested in that way. Quadrupole couplings of B, Zn, Ga, Ge and In may be somewhat off. Searching 61 defects again, with three times the random moves, found a lower state at 7 of their 183 stable charges (4%).", "definitions": "Couplings are for H = S·A·I, with the state's whole spin S, and include the sign of the isotope's magnetic moment. The isotropic part a is the contact term. The axial part b is half of the dipolar principal value of largest size, so an axial tensor has a + 2b along its axis and a − b across it. At g = 2, 28.0 MHz splits a line by 1 mT. Vzz is the electric field gradient's principal value of largest size, and η is |Vxx − Vyy|/|Vzz|. In the methods other than HSE06, b and Vzz are from the principal values whose axes lie nearest to HSE06's. An atom's spin is the net spin, in electrons, of all the space that is nearer to it than to any other atom, so a vacancy's is shared among its neighbours. The parts by angular momentum are those within its PAW sphere, which misses much of a diffuse orbital and can take in some of a neighbour's. Places are in Å from the defect's middle. They and the axes are in the Cartesian frame of the primitive cell below. A small v is a vacancy.", "notes": ["In the search this charge was never the lowest, at any Fermi level in the gap, so it would be seen only out of equilibrium, as after light or irradiation."], "structure_in_HSE06": {"in_words": "One Mg lies on a 6-fold site of In, with 6 O at 2.10 to 2.18 Å. One Mg lies on a 6-fold site of In, with 6 O at 2.12 to 2.26 Å. Those two atoms are 3.96 Å apart.", "atoms_as_element_x_y_z_spin": ["Mg -1.50 0.00 -1.30 -0.01", "Mg 1.50 0.00 1.30 0.00", "O 0.17 0.82 -0.34 0.82", "O 0.10 -0.89 -2.33 0.09", "O 2.80 -0.92 2.69 0.00", "O 2.42 -1.36 -0.05 0.01", "O -2.66 -1.37 -2.45 0.00", "O 0.47 1.44 2.52 0.03", "O 0.06 -1.30 2.23 0.00", "O 2.85 1.38 0.32 0.00", "O -2.21 1.38 -2.82 0.00", "O -2.54 1.45 -0.05 0.04", "O -2.22 -1.31 0.29 0.00"]}, "spin_on_all_atoms_by_element": {"HSE06": {"In": -0.01, "Mg": -0.01, "O": 1.02}, "DD-PBE0": {"In": -0.01, "Mg": -0.01, "O": 1.02}, "r²SCAN": {"In": -0.01, "Mg": -0.01, "O": 1.03}, "PBEsol": {"In": -0.01, "Mg": -0.01, "O": 1.01}}, "isotopes": {"²⁵Mg": {"I": "5/2", "γ/2π_MHz/T": -2.608, "Q_barn": 0.199, "natural_abundance_percent": 10.0, "tests_on_radicals": {"with s-like spin": {"all_electron_a_in_HSE06_MHz": -177, "VASP's_error_percent": {"HSE06": 0, "r²SCAN": -6, "PBEsol": 0}}, "VASP's_error_in_b_in_HSE06_percent": 1}}, "¹⁷O": {"I": "5/2", "γ/2π_MHz/T": -5.774, "Q_barn": -0.0256, "natural_abundance_percent": 0.038, "tests_on_radicals": {"with s-like spin": {"all_electron_a_in_HSE06_MHz": -275, "VASP's_error_percent": {"HSE06": 3, "r²SCAN": 15, "PBEsol": 6}}, "with pure p spin": {"all_electron_a_in_HSE06_MHz": -58.8, "VASP's_error_percent": {"HSE06": 5, "r²SCAN": 69, "PBEsol": 19}}, "VASP's_error_in_b_in_HSE06_percent": 2}}, "¹¹⁵In": {"I": "9/2", "γ/2π_MHz/T": 9.386, "Q_barn": 0.77, "natural_abundance_percent": 95.71, "tests_on_radicals": {"with s-like spin": {"all_electron_a_in_HSE06_MHz": 3007, "VASP's_error_percent": {"HSE06": -3, "r²SCAN": 0, "PBEsol": 1}}, "with pure p spin": {"all_electron_a_in_HSE06_MHz": -489, "VASP's_error_percent": {"HSE06": -3, "r²SCAN": 2, "PBEsol": -2}}, "VASP's_error_in_b_in_HSE06_percent": 0}}}, "about_the_shells": "No symmetry was imposed on the runs. The approximate point group has those of the crystal's operations that keep the nearby atoms within 0.07 Å (0.2 Å in a flexible network, if its bonds match), and the main spins and their couplings within 15%, in HSE06 or on a mesh if one was run. Spins and tensors are averaged over it, since the supercell and its k-point often have less symmetry than the defect. Where they split like nuclei by more than that, the group found is too low. A shell is the nuclei of one element that lie about as far from the defect's middle and whose principal values match within about 5% of the largest, by symmetry or by chance. Its values are their mean, and its place, neighbours and axis are those of one of them. Only the defect's own atoms, those with the most spin and the most strongly coupled are given, and none that lies nearly as close to the defect's image in the next cell. The values are for one frozen structure, whose spin can be gathered on fewer atoms than ESR finds. A real centre that hops or tunnels between like distortions shows their average, and one on another of the host's sites may differ.", "approximate_point_group": "C1", "shells": [{"nucleus": "²⁵Mg", "count": 1, "role": "the defect's own", "place_Å": "-1.50 0.00 -1.30", "from_the_nearest_atom_with_the_most_spin_Å": 2.1, "neighbours": "6 O at 2.10 to 2.18 Å", "spin_on_each_atom": {"HSE06": -0.007, "DD-PBE0": -0.007, "r²SCAN": -0.007, "PBEsol": -0.006}, "spin_in_its_sphere_in_HSE06": {"s": -0.001, "p": -0.002, "d": -0.001}, "isotropic_a_MHz": {"HSE06": 3.44, "DD-PBE0": 3.41, "r²SCAN": 3.32, "PBEsol": 3.14}, "axial_b_MHz": {"HSE06": -0.25, "DD-PBE0": -0.25, "r²SCAN": -0.18, "PBEsol": -0.15}, "principal_values_in_HSE06_MHz": [3.71, 3.68, 2.93], "axis_of_b_in_HSE06": "0.76 0.41 0.50", "quadrupole_coupling_eQVzz/h_MHz": {"HSE06": 4.33, "DD-PBE0": 4.31, "r²SCAN": 4.38, "PBEsol": 4.4}, "η_in_HSE06": 0.92}, {"nucleus": "²⁵Mg", "count": 1, "role": "the defect's own", "place_Å": "1.50 0.00 1.30", "from_the_nearest_atom_with_the_most_spin_Å": 2.26, "neighbours": "6 O at 2.12 to 2.26 Å", "spin_on_each_atom": {"HSE06": -0.004, "DD-PBE0": -0.004, "r²SCAN": -0.004, "PBEsol": -0.004}, "spin_in_its_sphere_in_HSE06": {"s": -0.001, "p": -0.001}, "isotropic_a_MHz": {"HSE06": 1.74, "DD-PBE0": 1.71, "r²SCAN": 1.65, "PBEsol": 1.73}, "axial_b_MHz": {"HSE06": -0.21, "DD-PBE0": -0.21, "r²SCAN": -0.17, "PBEsol": -0.15}, "principal_values_in_HSE06_MHz": [1.95, 1.94, 1.31], "axis_of_b_in_HSE06": "0.56 -0.37 0.74", "quadrupole_coupling_eQVzz/h_MHz": {"HSE06": 5.78, "DD-PBE0": 5.73, "r²SCAN": 5.22, "PBEsol": 5.07}, "η_in_HSE06": 0.42}, {"nucleus": "¹⁷O", "count": 1, "role": "the one with the most spin in HSE06", "place_Å": "0.17 0.82 -0.34", "neighbours": "2 Mg at 2.10 to 2.26 Å and 1 In at 2.27 Å", "spin_on_each_atom": {"HSE06": 0.819, "DD-PBE0": 0.811, "r²SCAN": 0.733, "PBEsol": 0.603}, "spin_in_its_sphere_in_HSE06": {"s": 0.012, "p": 0.654}, "isotropic_a_MHz": {"HSE06": -45.3, "DD-PBE0": -44.0, "r²SCAN": -89.8, "PBEsol": -26.5}, "core's_part_of_a_in_HSE06_MHz": 103, "axial_b_MHz": {"HSE06": -120, "DD-PBE0": -120, "r²SCAN": -109, "PBEsol": -87.9}, "principal_values_in_HSE06_MHz": [-286, 76.6, 73.5], "axis_of_b_in_HSE06": "-0.46 0.61 0.64", "quadrupole_coupling_eQVzz/h_MHz": {"HSE06": -14.8, "DD-PBE0": -14.7, "r²SCAN": -13.2, "PBEsol": -10.5}, "η_in_HSE06": 0.18}, {"nucleus": "¹¹⁵In", "count": 1, "place_Å": "-1.13 2.25 1.34", "from_the_nearest_atom_with_the_most_spin_Å": 2.56, "neighbours": "5 O at 2.11 to 2.20 Å", "spin_on_each_atom": {"HSE06": -0.003, "DD-PBE0": -0.003, "r²SCAN": -0.004, "PBEsol": 0.0}, "spin_in_its_sphere_in_HSE06": {"s": -0.009, "p": -0.006, "d": 0.008}, "isotropic_a_MHz": {"HSE06": -223, "DD-PBE0": -219, "r²SCAN": -221, "PBEsol": -140}, "axial_b_MHz": {"HSE06": 1.88, "DD-PBE0": 1.83, "r²SCAN": 0.98, "PBEsol": 1.65}, "principal_values_in_HSE06_MHz": [-225, -224, -219], "axis_of_b_in_HSE06": "-0.59 0.62 0.51", "quadrupole_coupling_eQVzz/h_MHz": {"HSE06": 127, "DD-PBE0": 126, "r²SCAN": 116, "PBEsol": 111}, "η_in_HSE06": 0.52}, {"nucleus": "¹¹⁵In", "count": 1, "place_Å": "1.50 2.57 -0.92", "from_the_nearest_atom_with_the_most_spin_Å": 2.27, "neighbours": "6 O at 2.12 to 2.27 Å", "spin_on_each_atom": {"HSE06": -0.006, "DD-PBE0": -0.006, "r²SCAN": -0.006, "PBEsol": -0.005}, "spin_in_its_sphere_in_HSE06": {"s": -0.003, "p": -0.005, "d": -0.001}, "isotropic_a_MHz": {"HSE06": -66.4, "DD-PBE0": -65.1, "r²SCAN": -66.7, "PBEsol": -72.6}, "axial_b_MHz": {"HSE06": -2.83, "DD-PBE0": -2.78, "r²SCAN": -2.81, "PBEsol": -2.46}, "principal_values_in_HSE06_MHz": [-72.1, -64.2, -63.0], "axis_of_b_in_HSE06": "0.74 0.63 -0.22", "quadrupole_coupling_eQVzz/h_MHz": {"HSE06": 171, "DD-PBE0": 170, "r²SCAN": 154, "PBEsol": 140}, "η_in_HSE06": 0.64}, {"nucleus": "¹⁷O", "count": 1, "place_Å": "0.10 -0.89 -2.33", "from_the_nearest_atom_with_the_most_spin_Å": 2.62, "neighbours": "1 Mg at 2.10 Å and 3 In at 2.17 to 2.24 Å", "spin_on_each_atom": {"HSE06": 0.087, "DD-PBE0": 0.091, "r²SCAN": 0.126, "PBEsol": 0.16}, "spin_in_its_sphere_in_HSE06": {"s": 0.003, "p": 0.08}, "isotropic_a_MHz": {"HSE06": -18.8, "DD-PBE0": -18.5, "r²SCAN": -25.3, "PBEsol": -13.0}, "core's_part_of_a_in_HSE06_MHz": 13.0, "axial_b_MHz": {"HSE06": -15.2, "DD-PBE0": -15.8, "r²SCAN": -21.0, "PBEsol": -25.0}, "principal_values_in_HSE06_MHz": [-49.2, -3.76, -3.55], "axis_of_b_in_HSE06": "0.14 0.66 0.74", "quadrupole_coupling_eQVzz/h_MHz": {"HSE06": 1.27, "DD-PBE0": 1.31, "r²SCAN": 1.63, "PBEsol": 1.88}, "η_in_HSE06": 0.4}, {"nucleus": "¹¹⁵In", "count": 1, "place_Å": "-1.10 -2.12 -3.75", "from_the_nearest_atom_with_the_most_spin_Å": 4.69, "neighbours": "6 O at 2.14 to 2.24 Å", "spin_on_each_atom": {"HSE06": 0.001, "DD-PBE0": 0.001, "r²SCAN": 0.002, "PBEsol": 0.003}, "spin_in_its_sphere_in_HSE06": {"s": -0.001, "d": 0.002}, "isotropic_a_MHz": {"HSE06": -36.3, "DD-PBE0": -36.3, "r²SCAN": -54.0, "PBEsol": -58.0}, "axial_b_MHz": {"HSE06": 2.17, "DD-PBE0": 2.3, "r²SCAN": 3.08, "PBEsol": 4.16}, "principal_values_in_HSE06_MHz": [-38.6, -38.3, -31.9], "axis_of_b_in_HSE06": "0.55 0.59 0.59", "quadrupole_coupling_eQVzz/h_MHz": {"HSE06": -84.6, "DD-PBE0": -84.5, "r²SCAN": -80.6, "PBEsol": -82.7}, "η_in_HSE06": 0.84}, {"nucleus": "¹⁷O", "count": 1, "place_Å": "-2.54 1.45 -0.05", "from_the_nearest_atom_with_the_most_spin_Å": 2.8, "neighbours": "3 In at 2.14 to 2.20 Å and 1 Mg at 2.18 Å", "spin_on_each_atom": {"HSE06": 0.038, "DD-PBE0": 0.039, "r²SCAN": 0.044, "PBEsol": 0.051}, "spin_in_its_sphere_in_HSE06": {"s": 0.001, "p": 0.036}, "isotropic_a_MHz": {"HSE06": -4.67, "DD-PBE0": -4.3, "r²SCAN": -5.24, "PBEsol": -1.5}, "core's_part_of_a_in_HSE06_MHz": 5.86, "axial_b_MHz": {"HSE06": -7.1, "DD-PBE0": -7.16, "r²SCAN": -7.8, "PBEsol": -8.34}, "principal_values_in_HSE06_MHz": [-18.9, 2.55, 2.3], "axis_of_b_in_HSE06": "0.99 0.02 0.15", "quadrupole_coupling_eQVzz/h_MHz": {"HSE06": 3.75, "DD-PBE0": 3.75, "r²SCAN": 3.62, "PBEsol": 3.63}, "η_in_HSE06": 0.69}], "agreement_between_methods": {"about": "Each is against HSE06. The overlap is 1 − Σ|s − s′|/Σ(|s| + |s′|) over all atoms, and is 1 where their spins are the same. The counts and the mean are over the shells above that have a principal value of 5 MHz or more in HSE06, and the mean is of the changes' sizes, in the principal value whose axis lies nearest to that of HSE06's largest. DD-PBE0 has nearly HSE06's share of exact exchange in this host, so their agreement is little test.", "DD-PBE0": {"overlap_of_the_atoms'_spins": 0.99, "shells_with_the_same_sign_of_a": "6 of 6", "same_strongest_shell": true, "mean_change_in_the_largest_principal_value_percent": 1}, "r²SCAN": {"overlap_of_the_atoms'_spins": 0.92, "shells_with_the_same_sign_of_a": "6 of 6", "same_strongest_shell": true, "mean_change_in_the_largest_principal_value_percent": 18}, "PBEsol": {"overlap_of_the_atoms'_spins": 0.79, "shells_with_the_same_sign_of_a": "6 of 6", "same_strongest_shell": true, "mean_change_in_the_largest_principal_value_percent": 28}}, "host_crystal": {"space_group": "Ia-3", "primitive_cell_Å": ["5.0785 5.0785 5.0785", "5.0785 -5.0785 -5.0785", "-5.0785 5.0785 -5.0785"], "supercell_matrix": [[-1, 1, 0], [-1, -1, -2], [-1, -2, -1]], "nearest_image_Å": 14.4}, "run_times": ["a rough start in PBEsol or PBEsol+U, an HSE06 relaxation, and the couplings in HSE06 and then in the three other methods, in VASP (160 atoms): 4,098 s on 32 vCPUs (AMD EPYC)."]}